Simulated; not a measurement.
{"material": "amorphous Al₀.₇Pr₀.₃O₁.₅ on 4H-SiC", "family": "amorphous insulators on GaN and silicon carbide", "design": {"channel": "4H-SiC", "host": "Al", "guest": "Pr", "share": 0.3, "nitrogen": 0}, "what": "one periodic stack of amorphous Al₀.₇Pr₀.₃O₁.₅ and 4H-SiC(0001), with two interfaces", "formula": "Al28Pr12C120H24O72Si120", "method": "Quenched from the melt with the learned potential PET-MAD, and partly relaxed in r²SCAN (our DFT code) with the channel's inner planes held. The barriers use this stack's line-up, HSE06 edges for the channel, and dielectric-dependent PBE0 edges for the vibrating glass. The channel is two mirrored halves, whose backs are capped with hydrogen and face each other across a gap.", "check_against_measurements": {"summary": "Barriers for holes were compared with 18 photoemission values from three groups, mostly of simple oxides on GaN. A change of insulator within one group's values was 0.63 eV off, against 1.03 eV for predicting no change, but among the metal oxides alone it was hardly better than predicting no change. Barriers for electrons failed the same check (1.6 eV off, no better than no change), and oxynitrides, the interface's own dipole and the other properties are unchecked.", "properties": {"barrier for holes": {"bar": "missed, with an error in a change of 0.63 eV, where 0.5 was allowed and predicting no change gives 1.03", "least_change_taken_as_resolved": "0.65 eV"}}, "failed": {"barrier for electrons": "an error in a change of 1.63 eV, against a bar of 0.50 and 1.60 for predicting no change"}}, "known_limit": "Against 12 measured cases on GaN and SiC, ten of this method's conduction edges were within about 0.8 eV, as often high as low. MgO's was about 3 eV too low, and that of an oxide of Al and Ti 1.5 eV too high. So a change in the barrier for electrons between insulators was no better than predicting none. Where our DFT code holds a lanthanide's 4f shell in the core, it uses pslibrary's PAW files with an added f projector. That projector was set by agreement with VASP, so a repeat in VASP isn't wholly independent.", "caveats": ["The learned potential treated Pr as La. DFT has Pr with its 4f shell in the core, so the edges leave out any 4f levels.", "By our own rule, a cell is partly crystallised if its cations' strongest Bragg peak is over half a perfect crystal's. Glassy ones have 0.15 to 0.4 of it, and some lie between.", "The hybrid's gaps of these glasses can miss those of real films by about 2 eV either way. Silica's is 9.9 eV against a measured 8.9 (Afanas'ev and Stesmans, 2000), and MgO's barriers on GaN are 2.3 eV for holes and 0.1 for electrons, against a measured 1.2 and 2.8 (Supardan and colleagues, 2019)."], "against_photoemission": "This very pair wasn't compared. In the check's Al₂O₃ on 4H-SiC, the insulator's conduction edge over the channel's valence edge is 0.82 eV below one group's measured value, and the barrier for holes is 0.71 eV above one group's measured value. This design may miss by another amount.", "quench_ps": 13.8, "partly_crystallised": false, "strongest_bragg_peak_of_the_cations": 0.231, "barriers_ev": {"electrons": 0.943, "holes": 2.316}, "r2scan_gap_at_one_k_point_ev": 2.9, "largest_force_left_ev_angstrom": 0.065, "structure_from_learned_potential": {"lattice_angstrom": [[9.228, 5.328, 0.0], [-9.228, 5.328, 0.0], [0.0, 0.0, 44.706]], "sites_fractional": [["Si", 0.0001, 0.5029, 0.6114], ["Si", 0.1685, 0.8399, 0.6117], ["Si", 0.9998, 0.0028, 0.6128], ["Si", 0.1687, 0.3391, 0.6116], ["Si", 0.3332, 0.6684, 0.6138], ["Si", 0.3351, 0.1694, 0.6096], ["Si", 0.5005, 0.5032, 0.6132], ["Si", 0.6649, 0.8325, 0.6129], ["Si", 0.5037, 0.0038, 0.6157], ["Si", 0.667, 0.3353, 0.6159], ["Si", 0.8327, 0.6686, 0.6142], ["Si", 0.8349, 0.1726, 0.6147], ["C", 0.1683, 0.6708, 0.5985], ["C", 0.3373, 0.0024, 0.5987], ["C", 0.1654, 0.1693, 0.5978], ["C", 0.3348, 0.5043, 0.5989], ["C", 0.4994, 0.8354, 0.6001], ["C", 0.503, 0.3375, 0.5991], ["C", 0.6678, 0.6683, 0.5986], ["C", 0.8325, 0.0028, 0.6002], ["C", 0.6678, 0.1699, 0.6002], ["C", 0.8322, 0.5019, 0.5998], ["C", 0.9991, 0.8357, 0.5994], ["C", 0.0005, 0.336, 0.5989], ["Si", 0.1672, 0.6674, 0.5564], ["Si", 0.3347, 0.0001, 0.5565], ["Si", 0.166, 0.1669, 0.556], ["Si", 0.3338, 0.5011, 0.5566], ["Si", 0.4997, 0.8338, 0.5573], ["Si", 0.5014, 0.3345, 0.5568], ["Si", 0.6669, 0.6668, 0.5567], ["Si", 0.8329, 0.0006, 0.5572], ["Si", 0.6667, 0.1672, 0.5576], ["Si", 0.8324, 0.5, 0.5571], ["Si", 0.9993, 0.8335, 0.5568], ["Si", 0.9995, 0.3333, 0.5566], ["C", 0.1667, 0.5, 0.5427], ["C", 0.3333, 0.8333, 0.5427], ["C", 0.1667, 1.0, 0.5427], ["C", 0.3333, 0.3333, 0.5427], ["C", 0.5, 0.6667, 0.5427], ["C", 0.5, 0.1667, 0.5427], ["C", 0.6667, 0.5, 0.5427], ["C", 0.8333, 0.8333, 0.5427], ["C", 0.6667, 1.0, 0.5427], ["C", 0.8333, 0.3333, 0.5427], ["C", 0.0, 0.6667, 0.5427], ["C", 0.0, 0.1667, 0.5427], ["Si", 0.1667, 0.5, 0.5003], ["Si", 0.3333, 0.8333, 0.5003], ["Si", 0.1667, 1.0, 0.5003], ["Si", 0.3333, 0.3333, 0.5003], ["Si", 0.5, 0.6667, 0.5003], ["Si", 0.5, 0.1667, 0.5003], ["Si", 0.6667, 0.5, 0.5003], ["Si", 0.8333, 0.8333, 0.5003], ["Si", 0.6667, 1.0, 0.5003], ["Si", 0.8333, 0.3333, 0.5003], ["Si", 0.0, 0.6667, 0.5003], ["Si", 0.0, 0.1667, 0.5003], ["C", 0.1667, 0.6667, 0.4862], ["C", 0.3333, 0.0, 0.4862], ["C", 0.1667, 0.1667, 0.4862], ["C", 0.3333, 0.5, 0.4862], ["C", 0.5, 0.8333, 0.4862], ["C", 0.5, 0.3333, 0.4862], ["C", 0.6667, 0.6667, 0.4862], ["C", 0.8333, 0.0, 0.4862], ["C", 0.6667, 0.1667, 0.4862], ["C", 0.8333, 0.5, 0.4862], ["C", 0.0, 0.8333, 0.4862], ["C", 0.0, 0.3333, 0.4862], ["Si", 0.1667, 0.6667, 0.444], ["Si", 0.3333, 0.0, 0.444], ["Si", 0.1667, 0.1667, 0.444], ["Si", 0.3333, 0.5, 0.444], ["Si", 0.5, 0.8333, 0.444], ["Si", 0.5, 0.3333, 0.444], ["Si", 0.6667, 0.6667, 0.444], ["Si", 0.8333, 0.0, 0.444], ["Si", 0.6667, 0.1667, 0.444], ["Si", 0.8333, 0.5, 0.444], ["Si", 0.0, 0.8333, 0.444], ["Si", 0.0, 0.3333, 0.444], ["C", 1.0, 0.5, 0.4301], ["C", 0.1667, 0.8333, 0.4301], ["C", 0.0, 0.0, 0.4301], ["C", 0.1667, 0.3333, 0.4301], ["C", 0.3333, 0.6667, 0.4301], ["C", 0.3333, 0.1667, 0.4301], ["C", 0.5, 0.5, 0.4301], ["C", 0.6667, 0.8333, 0.4301], ["C", 0.5, 1.0, 0.4301], ["C", 0.6667, 0.3333, 0.4301], ["C", 0.8333, 0.6667, 0.4301], ["C", 0.8333, 0.1667, 0.4301], ["Si", 1.0, 0.5, 0.3877], ["Si", 0.1667, 0.8333, 0.3877], ["Si", 0.0, 0.0, 0.3877], ["Si", 0.1667, 0.3333, 0.3877], ["Si", 0.3333, 0.6667, 0.3877], ["Si", 0.3333, 0.1667, 0.3877], ["Si", 0.5, 0.5, 0.3877], ["Si", 0.6667, 0.8333, 0.3877], ["Si", 0.5, 1.0, 0.3877], ["Si", 0.6667, 0.3333, 0.3877], ["Si", 0.8333, 0.6667, 0.3877], ["Si", 0.8333, 0.1667, 0.3877], ["C", 0.1667, 0.6667, 0.3736], ["C", 0.3333, 0.0, 0.3736], ["C", 0.1667, 0.1667, 0.3736], ["C", 0.3333, 0.5, 0.3736], ["C", 0.5, 0.8333, 0.3736], ["C", 0.5, 0.3333, 0.3736], ["C", 0.6667, 0.6667, 0.3736], ["C", 0.8333, 0.0, 0.3736], ["C", 0.6667, 0.1667, 0.3736], ["C", 0.8333, 0.5, 0.3736], ["C", 0.0, 0.8333, 0.3736], ["C", 0.0, 0.3333, 0.3736], ["H", 0.1667, 0.6667, 0.3497], ["H", 0.3333, 0.0, 0.3497], ["H", 0.1667, 0.1667, 0.3497], ["H", 0.3333, 0.5, 0.3497], ["H", 0.5, 0.8333, 0.3497], ["H", 0.5, 0.3333, 0.3497], ["H", 0.6667, 0.6667, 0.3497], ["H", 0.8333, 0.0, 0.3497], ["H", 0.6667, 0.1667, 0.3497], ["H", 0.8333, 0.5, 0.3497], ["H", 0.0, 0.8333, 0.3497], ["H", 0.0, 0.3333, 0.3497], ["Si", 0.0041, 0.5006, 0.0009], ["Si", 0.1706, 0.8364, 0.9993], ["Si", 0.996, 0.0057, 0.0007], ["Si", 0.1723, 0.3396, 0.0003], ["Si", 0.3385, 0.6758, 0.9992], ["Si", 0.326, 0.1671, 0.0004], ["Si", 0.5033, 0.5042, 0.9985], ["Si", 0.6704, 0.8423, 0.9979], ["Si", 0.5011, 0.0028, 0.0001], ["Si", 0.6559, 0.3284, 0.0037], ["Si", 0.8333, 0.6598, 0.9972], ["Si", 0.8317, 0.1699, 0.0022], ["C", 0.1693, 0.671, 0.014], ["C", 0.3341, 0.0033, 0.0137], ["C", 0.164, 0.1685, 0.0151], ["C", 0.3385, 0.508, 0.013], ["C", 0.5044, 0.8388, 0.0139], ["C", 0.4927, 0.3352, 0.0148], ["C", 0.6715, 0.6718, 0.0115], ["C", 0.8313, 0.0026, 0.0149], ["C", 0.6642, 0.167, 0.0156], ["C", 0.8314, 0.4971, 0.0138], ["C", 0.999, 0.8333, 0.0109], ["C", 0.0023, 0.3345, 0.0144], ["Si", 0.1677, 0.6678, 0.0562], ["Si", 0.3335, 0.0004, 0.0562], ["Si", 0.1662, 0.167, 0.0567], ["Si", 0.3347, 0.5017, 0.0558], ["Si", 0.5011, 0.8343, 0.0561], ["Si", 0.4979, 0.3338, 0.0568], ["Si", 0.6678, 0.6679, 0.0553], ["Si", 0.8326, 0.0, 0.0567], ["Si", 0.6659, 0.1661, 0.0573], ["Si", 0.8332, 0.5001, 0.0564], ["Si", 0.9994, 0.8327, 0.0554], ["Si", 0.0007, 0.3334, 0.0566], ["C", 0.1667, 0.5, 0.0703], ["C", 0.3333, 0.8333, 0.0703], ["C", 0.1667, 1.0, 0.0703], ["C", 0.3333, 0.3333, 0.0703], ["C", 0.5, 0.6667, 0.0703], ["C", 0.5, 0.1667, 0.0703], ["C", 0.6667, 0.5, 0.0703], ["C", 0.8333, 0.8333, 0.0703], ["C", 0.6667, 1.0, 0.0703], ["C", 0.8333, 0.3333, 0.0703], ["C", 0.0, 0.6667, 0.0703], ["C", 0.0, 0.1667, 0.0703], ["Si", 0.1667, 0.5, 0.1126], ["Si", 0.3333, 0.8333, 0.1126], ["Si", 0.1667, 1.0, 0.1126], ["Si", 0.3333, 0.3333, 0.1126], ["Si", 0.5, 0.6667, 0.1126], ["Si", 0.5, 0.1667, 0.1126], ["Si", 0.6667, 0.5, 0.1126], ["Si", 0.8333, 0.8333, 0.1126], ["Si", 0.6667, 1.0, 0.1126], ["Si", 0.8333, 0.3333, 0.1126], ["Si", 0.0, 0.6667, 0.1126], ["Si", 0.0, 0.1667, 0.1126], ["C", 0.1667, 0.6667, 0.1267], ["C", 0.3333, 0.0, 0.1267], ["C", 0.1667, 0.1667, 0.1267], ["C", 0.3333, 0.5, 0.1267], ["C", 0.5, 0.8333, 0.1267], ["C", 0.5, 0.3333, 0.1267], ["C", 0.6667, 0.6667, 0.1267], ["C", 0.8333, 0.0, 0.1267], ["C", 0.6667, 0.1667, 0.1267], ["C", 0.8333, 0.5, 0.1267], ["C", 0.0, 0.8333, 0.1267], ["C", 0.0, 0.3333, 0.1267], ["Si", 0.1667, 0.6667, 0.169], ["Si", 0.3333, 0.0, 0.169], ["Si", 0.1667, 0.1667, 0.169], ["Si", 0.3333, 0.5, 0.169], ["Si", 0.5, 0.8333, 0.169], ["Si", 0.5, 0.3333, 0.169], ["Si", 0.6667, 0.6667, 0.169], ["Si", 0.8333, 0.0, 0.169], ["Si", 0.6667, 0.1667, 0.169], ["Si", 0.8333, 0.5, 0.169], ["Si", 0.0, 0.8333, 0.169], ["Si", 0.0, 0.3333, 0.169], ["C", 1.0, 0.5, 0.1829], ["C", 0.1667, 0.8333, 0.1829], ["C", 0.0, 0.0, 0.1829], ["C", 0.1667, 0.3333, 0.1829], ["C", 0.3333, 0.6667, 0.1829], ["C", 0.3333, 0.1667, 0.1829], ["C", 0.5, 0.5, 0.1829], ["C", 0.6667, 0.8333, 0.1829], ["C", 0.5, 1.0, 0.1829], ["C", 0.6667, 0.3333, 0.1829], ["C", 0.8333, 0.6667, 0.1829], ["C", 0.8333, 0.1667, 0.1829], ["Si", 1.0, 0.5, 0.2253], ["Si", 0.1667, 0.8333, 0.2253], ["Si", 0.0, 0.0, 0.2253], ["Si", 0.1667, 0.3333, 0.2253], ["Si", 0.3333, 0.6667, 0.2253], ["Si", 0.3333, 0.1667, 0.2253], ["Si", 0.5, 0.5, 0.2253], ["Si", 0.6667, 0.8333, 0.2253], ["Si", 0.5, 1.0, 0.2253], ["Si", 0.6667, 0.3333, 0.2253], ["Si", 0.8333, 0.6667, 0.2253], ["Si", 0.8333, 0.1667, 0.2253], ["C", 0.1667, 0.6667, 0.2394], ["C", 0.3333, 0.0, 0.2394], ["C", 0.1667, 0.1667, 0.2394], ["C", 0.3333, 0.5, 0.2394], ["C", 0.5, 0.8333, 0.2394], ["C", 0.5, 0.3333, 0.2394], ["C", 0.6667, 0.6667, 0.2394], ["C", 0.8333, 0.0, 0.2394], ["C", 0.6667, 0.1667, 0.2394], ["C", 0.8333, 0.5, 0.2394], ["C", 0.0, 0.8333, 0.2394], ["C", 0.0, 0.3333, 0.2394], ["H", 0.1667, 0.6667, 0.2633], ["H", 0.3333, 0.0, 0.2633], ["H", 0.1667, 0.1667, 0.2633], ["H", 0.3333, 0.5, 0.2633], ["H", 0.5, 0.8333, 0.2633], ["H", 0.5, 0.3333, 0.2633], ["H", 0.6667, 0.6667, 0.2633], ["H", 0.8333, 0.0, 0.2633], ["H", 0.6667, 0.1667, 0.2633], ["H", 0.8333, 0.5, 0.2633], ["H", 0.0, 0.8333, 0.2633], ["H", 0.0, 0.3333, 0.2633], ["O", 0.6359, 0.0923, 0.8483], ["O", 0.773, 0.3859, 0.9272], ["Al", 0.7128, 0.4259, 0.8104], ["Pr", 0.885, 0.2041, 0.8254], ["Al", 0.7203, 0.7193, 0.7282], ["O", 0.8738, 0.3183, 0.8736], ["O", 0.5134, 0.266, 0.7448], ["Pr", 0.9264, 0.6511, 0.8585], ["Pr", 0.5899, 0.6777, 0.8207], ["O", 0.9847, 0.1946, 0.9235], ["O", 0.8227, 0.6723, 0.6512], ["O", 0.2923, 0.1516, 0.9635], ["Al", 0.6902, 0.188, 0.882], ["Al", 0.6784, 0.1965, 0.9453], ["O", 0.6133, 0.4924, 0.7904], ["Pr", 0.3024, 0.0335, 0.7681], ["O", 0.8147, 0.7999, 0.8359], ["Al", 0.3591, 0.8464, 0.9399], ["O", 0.099, 0.6698, 0.698], ["Al", 0.5498, 0.3896, 0.8769], ["O", 0.5288, 0.5053, 0.962], ["O", 0.6648, 0.2495, 0.7976], ["O", 0.8205, 0.9107, 0.9081], ["O", 0.6329, 0.7917, 0.7522], ["O", 0.5526, 0.231, 0.887], ["Al", 0.9895, 0.012, 0.889], ["O", 0.5108, 0.0078, 0.6523], ["O", 0.8393, 0.6763, 0.7453], ["O", 0.1789, 0.4511, 0.8871], ["O", 0.8094, 0.8461, 0.6991], ["O", 0.3316, 0.9652, 0.9144], ["Al", 0.2302, 0.0046, 0.9384], ["O", 0.3152, 0.2549, 0.7846], ["O", 0.0434, 0.6272, 0.9068], ["O", 0.6644, 0.1809, 0.7088], ["O", 0.9037, 0.5116, 0.8159], ["Al", 0.8134, 0.0302, 0.9368], ["O", 0.6918, 0.9813, 0.8036], ["O", 0.8427, 0.3582, 0.7474], ["Al", 0.6885, 0.9732, 0.7644], ["O", 0.1403, 0.7279, 0.7602], ["O", 0.9948, 0.1532, 0.867], ["O", 0.4093, 0.4896, 0.7484], ["O", 0.3846, 0.9992, 0.8158], ["O", 0.2297, 0.1929, 0.6976], ["O", 0.0765, 0.941, 0.7463], ["Al", 0.176, 0.1792, 0.6609], ["O", 0.1781, 0.3348, 0.6486], ["Pr", 0.4567, 0.1566, 0.6872], ["Pr", 0.5546, 0.6929, 0.9179], ["O", 0.013, 0.5166, 0.6481], ["O", 0.5586, 0.0345, 0.7634], ["Pr", 0.7212, 0.0117, 0.6861], ["O", 0.3566, 0.7062, 0.9633], ["O", 0.0194, 0.5048, 0.9652], ["O", 0.6596, 0.8181, 0.6497], ["O", 0.0648, 0.3339, 0.7784], ["O", 0.4676, 0.5967, 0.8657], ["O", 0.5067, 0.5189, 0.6496], ["O", 0.1913, 0.8494, 0.9617], ["Al", 0.1626, 0.6781, 0.6616], ["O", 0.8056, 0.1616, 0.9657], ["O", 0.6839, 0.8664, 0.961], ["Al", 0.2332, 0.7576, 0.7257], ["O", 0.3061, 0.9419, 0.7165], ["O", 0.6163, 0.5091, 0.9079], ["Al", 0.9606, 0.2848, 0.745], ["Al", 0.5694, 0.0597, 0.8098], ["Pr", 0.046, 0.8907, 0.6966], ["Al", 0.1217, 0.1829, 0.9445], ["Al", 0.1981, 0.6328, 0.8893], ["O", 0.1701, 0.6855, 0.8535], ["O", 0.0641, 0.9372, 0.8622], ["Al", 0.9982, 0.7741, 0.7655], ["O", 0.6163, 0.3, 0.9674], ["O", 0.8366, 0.0938, 0.7434], ["Al", 0.1726, 0.2734, 0.7978], ["O", 0.3221, 0.1664, 0.6459], ["O", 0.0357, 0.0997, 0.8097], ["Pr", 0.1591, 0.601, 0.8043], ["O", 0.2168, 0.404, 0.8269], ["O", 0.3115, 0.6597, 0.651], ["O", 0.6924, 0.0933, 0.9152], ["O", 0.0425, 0.829, 0.8034], ["Al", 0.3029, 0.4297, 0.8617], ["O", 0.3488, 0.6868, 0.7251], ["O", 0.8275, 0.6169, 0.9594], ["Al", 0.9895, 0.9321, 0.8249], ["Al", 0.0061, 0.2911, 0.8906], ["Pr", 0.3318, 0.0451, 0.8645], ["Al", 0.6569, 0.2241, 0.7501], ["Al", 0.6667, 0.6685, 0.6676], ["O", 0.8424, 0.183, 0.6513], ["Al", 0.4401, 0.6641, 0.755], ["O", 0.1417, 0.0724, 0.9155], ["O", 0.9872, 0.0278, 0.9646], ["O", 0.1673, 0.8351, 0.6487], ["Pr", 0.3103, 0.4658, 0.6966], ["O", 0.4011, 0.6885, 0.7913], ["O", 0.0501, 0.3601, 0.711], ["Al", 0.4727, 0.3842, 0.7654], ["O", 0.1903, 0.3417, 0.9645], ["O", 0.6714, 0.4709, 0.8469], ["O", 0.5902, 0.5942, 0.703], ["O", 0.5045, 0.011, 0.9625], ["Al", 0.9352, 0.5436, 0.9376], ["O", 0.6669, 0.3358, 0.6523], ["O", 0.3632, 0.7427, 0.908], ["Al", 0.6539, 0.4581, 0.9432], ["O", 0.0182, 0.0195, 0.65], ["O", 0.3618, 0.3031, 0.8679], ["Pr", 0.8675, 0.4112, 0.6918]]}, "structure_after_r2scan": {"lattice_angstrom": [[9.228, 5.328, 0.0], [-9.228, 5.328, 0.0], [0.0, 0.0, 44.706]], "sites_fractional": [["Si", 0.9997, 0.5004, 0.6112], ["Si", 0.1682, 0.8374, 0.6122], ["Si", 0.9993, 0.9987, 0.6128], ["Si", 0.1694, 0.3353, 0.6122], ["Si", 0.3326, 0.6649, 0.614], ["Si", 0.3364, 0.1675, 0.6097], ["Si", 0.5002, 0.501, 0.6132], ["Si", 0.6644, 0.829, 0.6128], ["Si", 0.5041, 0.0001, 0.6154], ["Si", 0.6667, 0.3322, 0.6161], ["Si", 0.8326, 0.6652, 0.6139], ["Si", 0.8352, 0.1702, 0.6148], ["C", 0.1681, 0.6688, 0.5987], ["C", 0.3371, 1.0, 0.5989], ["C", 0.1657, 0.1662, 0.5981], ["C", 0.3341, 0.5012, 0.599], ["C", 0.499, 0.8318, 0.6], ["C", 0.5032, 0.3357, 0.5992], ["C", 0.6676, 0.6658, 0.5985], ["C", 0.8325, 0.0002, 0.6004], ["C", 0.6681, 0.1673, 0.6002], ["C", 0.832, 0.4989, 0.5997], ["C", 0.9993, 0.8329, 0.5994], ["C", 0.0015, 0.3337, 0.5992], ["Si", 0.1673, 0.6673, 0.5566], ["Si", 0.3346, 0.9995, 0.5567], ["Si", 0.166, 0.1665, 0.5562], ["Si", 0.3336, 0.5005, 0.5567], ["Si", 0.4995, 0.833, 0.5573], ["Si", 0.5016, 0.3343, 0.5569], ["Si", 0.6668, 0.6663, 0.5567], ["Si", 0.8329, 0.0001, 0.5573], ["Si", 0.6668, 0.1668, 0.5577], ["Si", 0.8321, 0.4993, 0.5572], ["Si", 0.9994, 0.8329, 0.5568], ["Si", 0.9998, 0.3329, 0.5568], ["C", 0.1667, 0.5, 0.5427], ["C", 0.3333, 0.8333, 0.5427], ["C", 0.1667, 1.0, 0.5427], ["C", 0.3333, 0.3333, 0.5427], ["C", 0.5, 0.6667, 0.5427], ["C", 0.5, 0.1667, 0.5427], ["C", 0.6667, 0.5, 0.5427], ["C", 0.8333, 0.8333, 0.5427], ["C", 0.6667, 1.0, 0.5427], ["C", 0.8333, 0.3333, 0.5427], ["C", 0.0, 0.6667, 0.5427], ["C", 0.0, 0.1667, 0.5427], ["Si", 0.1667, 0.5, 0.5003], ["Si", 0.3333, 0.8333, 0.5003], ["Si", 0.1667, 1.0, 0.5003], ["Si", 0.3333, 0.3333, 0.5003], ["Si", 0.5, 0.6667, 0.5003], ["Si", 0.5, 0.1667, 0.5003], ["Si", 0.6667, 0.5, 0.5003], ["Si", 0.8333, 0.8333, 0.5003], ["Si", 0.6667, 1.0, 0.5003], ["Si", 0.8333, 0.3333, 0.5003], ["Si", 0.0, 0.6667, 0.5003], ["Si", 0.0, 0.1667, 0.5003], ["C", 0.1667, 0.6667, 0.4862], ["C", 0.3333, 0.0, 0.4862], ["C", 0.1667, 0.1667, 0.4862], ["C", 0.3333, 0.5, 0.4862], ["C", 0.5, 0.8333, 0.4862], ["C", 0.5, 0.3333, 0.4862], ["C", 0.6667, 0.6667, 0.4862], ["C", 0.8333, 0.0, 0.4862], ["C", 0.6667, 0.1667, 0.4862], ["C", 0.8333, 0.5, 0.4862], ["C", 0.0, 0.8333, 0.4862], ["C", 0.0, 0.3333, 0.4862], ["Si", 0.1667, 0.6667, 0.444], ["Si", 0.3333, 0.0, 0.444], ["Si", 0.1667, 0.1667, 0.444], ["Si", 0.3333, 0.5, 0.444], ["Si", 0.5, 0.8333, 0.444], ["Si", 0.5, 0.3333, 0.444], ["Si", 0.6667, 0.6667, 0.444], ["Si", 0.8333, 0.0, 0.444], ["Si", 0.6667, 0.1667, 0.444], ["Si", 0.8333, 0.5, 0.444], ["Si", 0.0, 0.8333, 0.444], ["Si", 0.0, 0.3333, 0.444], ["C", 1.0, 0.5, 0.4301], ["C", 0.1667, 0.8333, 0.4301], ["C", 0.0, 0.0, 0.4301], ["C", 0.1667, 0.3333, 0.4301], ["C", 0.3333, 0.6667, 0.4301], ["C", 0.3333, 0.1667, 0.4301], ["C", 0.5, 0.5, 0.4301], ["C", 0.6667, 0.8333, 0.4301], ["C", 0.5, 1.0, 0.4301], ["C", 0.6667, 0.3333, 0.4301], ["C", 0.8333, 0.6667, 0.4301], ["C", 0.8333, 0.1667, 0.4301], ["Si", 1.0, 0.5, 0.3877], ["Si", 0.1667, 0.8333, 0.3877], ["Si", 0.0, 0.0, 0.3877], ["Si", 0.1667, 0.3333, 0.3877], ["Si", 0.3333, 0.6667, 0.3877], ["Si", 0.3333, 0.1667, 0.3877], ["Si", 0.5, 0.5, 0.3877], ["Si", 0.6667, 0.8333, 0.3877], ["Si", 0.5, 1.0, 0.3877], ["Si", 0.6667, 0.3333, 0.3877], ["Si", 0.8333, 0.6667, 0.3877], ["Si", 0.8333, 0.1667, 0.3877], ["C", 0.1667, 0.6667, 0.3736], ["C", 0.3333, 0.0, 0.3736], ["C", 0.1667, 0.1667, 0.3736], ["C", 0.3333, 0.5, 0.3736], ["C", 0.5, 0.8333, 0.3736], ["C", 0.5, 0.3333, 0.3736], ["C", 0.6667, 0.6667, 0.3736], ["C", 0.8333, 0.0, 0.3736], ["C", 0.6667, 0.1667, 0.3736], ["C", 0.8333, 0.5, 0.3736], ["C", 0.0, 0.8333, 0.3736], ["C", 0.0, 0.3333, 0.3736], ["H", 0.1667, 0.6667, 0.3497], ["H", 0.3333, 0.0, 0.3497], ["H", 0.1667, 0.1667, 0.3497], ["H", 0.3333, 0.5, 0.3497], ["H", 0.5, 0.8333, 0.3497], ["H", 0.5, 0.3333, 0.3497], ["H", 0.6667, 0.6667, 0.3497], ["H", 0.8333, 0.0, 0.3497], ["H", 0.6667, 0.1667, 0.3497], ["H", 0.8333, 0.5, 0.3497], ["H", 0.0, 0.8333, 0.3497], ["H", 0.0, 0.3333, 0.3497], ["Si", 0.0032, 0.4973, 0.0006], ["Si", 0.1691, 0.8324, 0.9992], ["Si", 0.9938, 0.0011, 0.0007], ["Si", 0.1705, 0.335, 0.9998], ["Si", 0.3364, 0.6712, 0.9991], ["Si", 0.3245, 0.1625, 0.0], ["Si", 0.5024, 0.5008, 0.998], ["Si", 0.6684, 0.8373, 0.9979], ["Si", 0.4995, 0.9986, 0.9997], ["Si", 0.6554, 0.3245, 0.0031], ["Si", 0.8323, 0.6561, 0.9968], ["Si", 0.8307, 0.1663, 0.002], ["C", 0.1677, 0.6674, 0.014], ["C", 0.333, 0.9998, 0.0135], ["C", 0.1629, 0.1646, 0.015], ["C", 0.3369, 0.5037, 0.0127], ["C", 0.5026, 0.8348, 0.0138], ["C", 0.4921, 0.3317, 0.0143], ["C", 0.6703, 0.6681, 0.0114], ["C", 0.8297, 0.999, 0.0149], ["C", 0.6631, 0.1637, 0.0154], ["C", 0.8304, 0.4938, 0.0136], ["C", 0.9978, 0.83, 0.0108], ["C", 0.0013, 0.3314, 0.0142], ["Si", 0.1674, 0.6672, 0.0561], ["Si", 0.3334, 0.9998, 0.0561], ["Si", 0.166, 0.1664, 0.0565], ["Si", 0.3345, 0.501, 0.0555], ["Si", 0.5009, 0.8338, 0.0559], ["Si", 0.4975, 0.3331, 0.0564], ["Si", 0.6676, 0.6673, 0.0551], ["Si", 0.8322, 0.9995, 0.0566], ["Si", 0.6656, 0.1655, 0.057], ["Si", 0.8328, 0.4992, 0.0561], ["Si", 0.9991, 0.832, 0.0553], ["Si", 0.0005, 0.3328, 0.0563], ["C", 0.1667, 0.5, 0.0703], ["C", 0.3333, 0.8333, 0.0703], ["C", 0.1667, 1.0, 0.0703], ["C", 0.3333, 0.3333, 0.0703], ["C", 0.5, 0.6667, 0.0703], ["C", 0.5, 0.1667, 0.0703], ["C", 0.6667, 0.5, 0.0703], ["C", 0.8333, 0.8333, 0.0703], ["C", 0.6667, 1.0, 0.0703], ["C", 0.8333, 0.3333, 0.0703], ["C", 0.0, 0.6667, 0.0703], ["C", 0.0, 0.1667, 0.0703], ["Si", 0.1667, 0.5, 0.1126], ["Si", 0.3333, 0.8333, 0.1126], ["Si", 0.1667, 1.0, 0.1126], ["Si", 0.3333, 0.3333, 0.1126], ["Si", 0.5, 0.6667, 0.1126], ["Si", 0.5, 0.1667, 0.1126], ["Si", 0.6667, 0.5, 0.1126], ["Si", 0.8333, 0.8333, 0.1126], ["Si", 0.6667, 1.0, 0.1126], ["Si", 0.8333, 0.3333, 0.1126], ["Si", 0.0, 0.6667, 0.1126], ["Si", 0.0, 0.1667, 0.1126], ["C", 0.1667, 0.6667, 0.1267], ["C", 0.3333, 0.0, 0.1267], ["C", 0.1667, 0.1667, 0.1267], ["C", 0.3333, 0.5, 0.1267], ["C", 0.5, 0.8333, 0.1267], ["C", 0.5, 0.3333, 0.1267], ["C", 0.6667, 0.6667, 0.1267], ["C", 0.8333, 0.0, 0.1267], ["C", 0.6667, 0.1667, 0.1267], ["C", 0.8333, 0.5, 0.1267], ["C", 0.0, 0.8333, 0.1267], ["C", 0.0, 0.3333, 0.1267], ["Si", 0.1667, 0.6667, 0.169], ["Si", 0.3333, 0.0, 0.169], ["Si", 0.1667, 0.1667, 0.169], ["Si", 0.3333, 0.5, 0.169], ["Si", 0.5, 0.8333, 0.169], ["Si", 0.5, 0.3333, 0.169], ["Si", 0.6667, 0.6667, 0.169], ["Si", 0.8333, 0.0, 0.169], ["Si", 0.6667, 0.1667, 0.169], ["Si", 0.8333, 0.5, 0.169], ["Si", 0.0, 0.8333, 0.169], ["Si", 0.0, 0.3333, 0.169], ["C", 1.0, 0.5, 0.1829], ["C", 0.1667, 0.8333, 0.1829], ["C", 0.0, 0.0, 0.1829], ["C", 0.1667, 0.3333, 0.1829], ["C", 0.3333, 0.6667, 0.1829], ["C", 0.3333, 0.1667, 0.1829], ["C", 0.5, 0.5, 0.1829], ["C", 0.6667, 0.8333, 0.1829], ["C", 0.5, 1.0, 0.1829], ["C", 0.6667, 0.3333, 0.1829], ["C", 0.8333, 0.6667, 0.1829], ["C", 0.8333, 0.1667, 0.1829], ["Si", 1.0, 0.5, 0.2253], ["Si", 0.1667, 0.8333, 0.2253], ["Si", 0.0, 0.0, 0.2253], ["Si", 0.1667, 0.3333, 0.2253], ["Si", 0.3333, 0.6667, 0.2253], ["Si", 0.3333, 0.1667, 0.2253], ["Si", 0.5, 0.5, 0.2253], ["Si", 0.6667, 0.8333, 0.2253], ["Si", 0.5, 1.0, 0.2253], ["Si", 0.6667, 0.3333, 0.2253], ["Si", 0.8333, 0.6667, 0.2253], ["Si", 0.8333, 0.1667, 0.2253], ["C", 0.1667, 0.6667, 0.2394], ["C", 0.3333, 0.0, 0.2394], ["C", 0.1667, 0.1667, 0.2394], ["C", 0.3333, 0.5, 0.2394], ["C", 0.5, 0.8333, 0.2394], ["C", 0.5, 0.3333, 0.2394], ["C", 0.6667, 0.6667, 0.2394], ["C", 0.8333, 0.0, 0.2394], ["C", 0.6667, 0.1667, 0.2394], ["C", 0.8333, 0.5, 0.2394], ["C", 0.0, 0.8333, 0.2394], ["C", 0.0, 0.3333, 0.2394], ["H", 0.1667, 0.6667, 0.2633], ["H", 0.3333, 0.0, 0.2633], ["H", 0.1667, 0.1667, 0.2633], ["H", 0.3333, 0.5, 0.2633], ["H", 0.5, 0.8333, 0.2633], ["H", 0.5, 0.3333, 0.2633], ["H", 0.6667, 0.6667, 0.2633], ["H", 0.8333, 0.0, 0.2633], ["H", 0.6667, 0.1667, 0.2633], ["H", 0.8333, 0.5, 0.2633], ["H", 0.0, 0.8333, 0.2633], ["H", 0.0, 0.3333, 0.2633], ["O", 0.6386, 0.073, 0.848], ["O", 0.7729, 0.3781, 0.9266], ["Al", 0.7138, 0.4018, 0.8096], ["Pr", 0.8854, 0.1857, 0.8252], ["Al", 0.7232, 0.7049, 0.7277], ["O", 0.8738, 0.3006, 0.8729], ["O", 0.5108, 0.2436, 0.7435], ["Pr", 0.9326, 0.6313, 0.8562], ["Pr", 0.5898, 0.6456, 0.8207], ["O", 0.9834, 0.1829, 0.9236], ["O", 0.8225, 0.667, 0.6507], ["O", 0.2883, 0.1427, 0.963], ["Al", 0.6905, 0.1708, 0.8813], ["Al", 0.6772, 0.1879, 0.9446], ["O", 0.6138, 0.4684, 0.7892], ["Pr", 0.3125, 0.0163, 0.7672], ["O", 0.8118, 0.7827, 0.8383], ["Al", 0.3609, 0.836, 0.9391], ["O", 0.0942, 0.6569, 0.6985], ["Al", 0.5511, 0.3755, 0.8762], ["O", 0.5305, 0.5028, 0.9614], ["O", 0.6622, 0.2262, 0.7964], ["O", 0.8176, 0.8965, 0.9084], ["O", 0.6326, 0.7722, 0.7517], ["O", 0.5546, 0.2167, 0.8857], ["Al", 0.9869, 0.9915, 0.8887], ["O", 0.5112, 0.9994, 0.6519], ["O", 0.8454, 0.6641, 0.744], ["O", 0.1791, 0.4329, 0.8867], ["O", 0.8081, 0.8319, 0.6984], ["O", 0.3284, 0.9504, 0.9136], ["Al", 0.2319, 0.995, 0.938], ["O", 0.3141, 0.232, 0.7841], ["O", 0.0439, 0.6133, 0.9053], ["O", 0.6646, 0.1663, 0.7075], ["O", 0.9038, 0.4776, 0.8155], ["Al", 0.8149, 0.0205, 0.9376], ["O", 0.6967, 0.9697, 0.8023], ["O", 0.8429, 0.3394, 0.746], ["Al", 0.6888, 0.9549, 0.7632], ["O", 0.1479, 0.7133, 0.7614], ["O", 0.9945, 0.1346, 0.8671], ["O", 0.4073, 0.4658, 0.7469], ["O", 0.3855, 0.981, 0.8155], ["O", 0.2222, 0.1625, 0.6975], ["O", 0.0832, 0.9244, 0.7479], ["Al", 0.1756, 0.1681, 0.661], ["O", 0.1806, 0.3266, 0.6492], ["Pr", 0.4541, 0.1366, 0.6863], ["Pr", 0.5633, 0.686, 0.9172], ["O", 0.0113, 0.5134, 0.6479], ["O", 0.557, 0.013, 0.7613], ["Pr", 0.724, 0.0018, 0.6852], ["O", 0.3537, 0.6987, 0.9632], ["O", 0.0179, 0.4995, 0.9649], ["O", 0.6592, 0.8129, 0.6496], ["O", 0.0605, 0.3091, 0.7779], ["O", 0.4648, 0.5734, 0.8648], ["O", 0.5061, 0.5178, 0.6496], ["O", 0.1889, 0.842, 0.9617], ["Al", 0.1603, 0.6721, 0.6621], ["O", 0.8041, 0.1554, 0.9656], ["O", 0.6813, 0.8578, 0.9608], ["Al", 0.232, 0.7385, 0.7258], ["O", 0.3087, 0.9229, 0.7157], ["O", 0.6127, 0.4949, 0.9072], ["Al", 0.9609, 0.2662, 0.7439], ["Al", 0.5705, 0.0395, 0.81], ["Pr", 0.0505, 0.8849, 0.6972], ["Al", 0.1209, 0.1714, 0.9446], ["Al", 0.2006, 0.616, 0.8886], ["O", 0.1729, 0.6612, 0.8521], ["O", 0.0661, 0.9185, 0.8623], ["Al", 0.0008, 0.7551, 0.7659], ["O", 0.6154, 0.2934, 0.9668], ["O", 0.8331, 0.0746, 0.7408], ["Al", 0.1687, 0.2473, 0.7971], ["O", 0.3266, 0.165, 0.646], ["O", 0.0315, 0.0757, 0.8094], ["Pr", 0.1611, 0.5747, 0.8038], ["O", 0.2088, 0.3779, 0.8264], ["O", 0.3094, 0.6539, 0.6513], ["O", 0.6914, 0.0811, 0.9151], ["O", 0.0255, 0.7932, 0.8048], ["Al", 0.299, 0.4078, 0.8611], ["O", 0.3459, 0.6644, 0.7251], ["O", 0.827, 0.611, 0.9589], ["Al", 0.9843, 0.9092, 0.8254], ["Al", 0.0052, 0.2737, 0.8903], ["Pr", 0.3325, 0.0325, 0.8638], ["Al", 0.6574, 0.204, 0.7486], ["Al", 0.6702, 0.665, 0.6677], ["O", 0.8449, 0.1804, 0.6516], ["Al", 0.4406, 0.6408, 0.7546], ["O", 0.1368, 0.0567, 0.9157], ["O", 0.9811, 0.0202, 0.9645], ["O", 0.1672, 0.831, 0.6494], ["Pr", 0.3178, 0.4586, 0.695], ["O", 0.4044, 0.6599, 0.7913], ["O", 0.0544, 0.3436, 0.7102], ["Al", 0.4702, 0.3615, 0.7645], ["O", 0.1872, 0.3318, 0.9641], ["O", 0.6734, 0.4543, 0.8457], ["O", 0.5905, 0.5827, 0.7026], ["O", 0.5024, 0.0044, 0.962], ["Al", 0.9354, 0.535, 0.9366], ["O", 0.6656, 0.3287, 0.6526], ["O", 0.3659, 0.7288, 0.9074], ["Al", 0.6542, 0.4515, 0.9429], ["O", 0.017, 0.0112, 0.6501], ["O", 0.3622, 0.2837, 0.8666], ["Pr", 0.8699, 0.3903, 0.6902]]}, "definitions": "The barrier for holes is the channel's valence edge less the insulator's, and that for electrons is the insulator's conduction edge less the channel's. By our own rule, the glass's valence edge passes over one filled level for every 20 anions, which in oxides usually puts it 0.2 to 0.7 eV under the highest, and with nitrogen can put it further. Its conduction edge passes over up to as many empty levels that are spread over fewer than ten atoms.", "run_times": ["r²SCAN and HSE06 on the channel's crystal in our DFT code (8 atoms): 8 s on 16 vCPUs (Intel Xeon).", "melt, quench and vibrations of the glass with PET-MAD, 6 runs (110 atoms): 1,862 to 3,387 s each on 4 vCPUs (AMD EPYC).", "r²SCAN relaxation of the glass in our DFT code, 6 runs (110 atoms): 155 to 462 s each on 16 vCPUs (AMD EPYC, Intel Xeon).", "levels of the glass in our DFT code, once with HSE06 and twice with dielectric-dependent PBE0, 6 runs (110 atoms): 169 to 486 s each on 16 vCPUs (AMD EPYC, Intel Xeon).", "melt and quench of the insulator on the channel with PET-MAD, 10 runs (280 atoms): 655 to 1,604 s each on 16 vCPUs (AMD EPYC, Intel Xeon).", "r²SCAN relaxation of the stack in our DFT code, 10 runs (376 atoms): 203 to 529 s each on 16 vCPUs (Intel Xeon)."]}